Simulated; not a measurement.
{"formula": "Sr2CaLaPt", "space_group": "P4/mmm", "property": "Bader charges", "method": {"name": "r²SCAN, with Bader's analysis of the density", "program": "our DFT code", "known_error": "In our tests on over 100 crystals, our DFT code's and VASP's mean charges of an element differed by 0.01 e in the median, and by about 0.3 e at most, in perchlorates, where our DFT code's match a calculation with all the electrons."}, "notes": ["A Bader charge is not an oxidation state: in a salt it's usually smaller, and in an alloy it also counts how the atoms share the space.", "Our own script averages the atoms' charges, and gives any maximum of the density on a bond between two like atoms of a non-metal or metalloid to those atoms.", "Electrons between the atoms, as in an electride, count as an atom's unless the density has a maximum there.", "The values leave out spin–orbit coupling."], "values": {"mean_charges_e": {"Sr": 1.16, "Ca": -0.47, "La": 0.55, "Pt": -2.39}, "mean_basin_volumes_Å3": {"Sr": 26.9, "Ca": 61.2, "La": 45.9, "Pt": 48.5}}, "structure": {"cell": {"a": 6.108, "c": 5.612}, "sites": [["Sr", "2e", 0, 0.5, 0.5], ["Ca", "1a", 0, 0, 0], ["La", "1c", 0.5, 0.5, 0], ["Pt", "1d", 0.5, 0.5, 0.5]], "relaxed_in": "r²SCAN", "starting_structure": "a calculated one from the Alexandria database"}, "ground_state": {"method": "r²SCAN", "program": "our DFT code", "energy_above_hull_meV_per_atom": 92, "magnetic_order": "none"}, "run_times": {"this_property": ["Our DFT code, r²SCAN single point with Bader charges (5 atoms, 384 k-points): 31 s on 4 vCPUs (Intel Xeon)."]}}